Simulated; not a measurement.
{"formula": "Sb", "space_group": "R-3m", "property": "dilute substitutional solute", "of": {"solute": "Ca"}, "method": {"name": "r²SCAN+rVV10 supercell, relaxed in a fixed cell and corrected for its strain", "program": "dft", "known_error": "In pure non-magnetic metals, plain r²SCAN missed 22 measured heats of solution by 0.13 eV on average and up to 0.5, 32 changes of volume by 0.6 Å³ and up to 3.8, with transition metals' the worst, and 18 bindings with a vacancy by 0.07 eV and up to 0.2, and all three heats at saturation were 0.3 to 0.7 eV too high."}, "notes": ["One atom of Ca took the place of one of Sb in a supercell of 50 atoms that repeats every 11.3 Å, and the atoms were relaxed in the fixed cell.", "No site between the atoms was calculated. Each relaxation kept its starting symmetry, so a lower form with less would have been missed. Zero-point motion and the entropy of vibrations are left out.", "The values leave out spin–orbit coupling."], "structure": {"cell": {"a": 4.327, "c": 11.343}, "sites": [["Sb", "6c", 0, 0, 0.2332]], "relaxed_in": "r²SCAN+rVV10", "starting_structure": "a measured one from the Crystallography Open Database"}, "values": {"replaces": "Sb", "heat_of_solution_from_its_element_eV": -1.16, "heat_of_solution_at_saturation_eV": 1.03, "change_of_volume_Å3_per_solute_atom": -1.9}, "ground_state": {"method": "r²SCAN+rVV10", "program": "dft", "energy_above_hull_meV_per_atom": 0, "magnetic_order": "none"}, "notes_on_the_results": {"notes": ["Its heat of solution is −1.16 eV, counted from fcc Ca (space group Fm-3m), so dissolving it gives off heat. At saturation the heat is 1.03 eV, with a chemical potential, counted from the element at 0 K, of −2.19 eV for Ca, in equilibrium with solid CaSb₂ from the Materials Project. The higher that is, the less dissolves.", "Relaxing moves the nearest atoms: 6 Sb by 0.05 Å outwards on average. By the cell's stress and the host's bulk modulus, each atom of Ca would shrink the crystal by 1.9 Å³, or 6% of a mean atom's volume. No moment was put on the solute."]}, "run_times": {"this_property": ["Choice of a supercell: 4 s on 16 vCPUs (Intel Xeon).", "r²SCAN+rVV10 single point, 3 runs (2 atoms, 3,125 k-points): 6 to 8 s each on 4 vCPUs (Intel Xeon), summing to 21 s.", "r²SCAN+rVV10 single point (50 atoms, 5×5×5 k-mesh): 89 s on 16 vCPUs (AMD EPYC).", "r²SCAN+rVV10 relaxation in a fixed cell, 2 runs (50 atoms, 3×3×3 k-mesh): 70 s (5 steps) and 78 s (8 steps) on 16 vCPUs (AMD EPYC).", "Together these used 66 vCPU-minutes.", "Its runs, timed or not, include those on the perfect crystal, but not any shared ones behind its elements' energies and its competing phases."]}}